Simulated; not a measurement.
{"formula": "Sc11Cu4In9", "space_group": "Cmmm", "property": "relaxed structure and formation energy", "method": {"name": "r²SCAN", "program": "dft", "known_error": "On alloys and other crystals with few anions or none in our tests, it missed measured formation enthalpies by 0.05 eV per atom and volumes by 1.5% on average. Its competing phases and elements may have used any of our builds. Put on one zero, their energies agreed within 0.13 meV per atom in nine of ten, but about one magnetic run in fifty ended in another state."}, "notes": ["A learned potential took the relaxation's first steps, and DFT finished it. No distortion of lower symmetry was looked for, except any that an order of spins or orbitals brings, so the crystal may be unstable against one.", "The hull is built from a list of measured and predicted phases of these elements, in the same method. Most of those were relaxed by a learned potential and then loosely by DFT, which in a few left the potential's cell as it was.", "In our tests the cohesive energies of 22 transition metals missed by 0.4 eV per atom on average, and a compound carries its elements' errors in proportion.", "The states at the Fermi level are averaged over about 0.1 eV.", "A label such as Sc1 counts that element's sites, in the structure's order.", "The formation energy is relative to hcp Sc (ferromagnetic in r²SCAN, unlike the real metal; the moments lower that metal by about 40 meV per Sc atom), fcc Cu and tetragonal In.", "Our list of phases has no other structure of this formula, so none was compared."], "caution": "Some of these results are doubtful; see the notes after them.", "structure": {"cell": {"a": 13.758, "b": 20.576, "c": 3.473}, "sites": [["Sc", "2a", 0, 0, 0], ["Sc", "4g", 0.309, 0, 0], ["Sc", "4i", 0, 0.1584, 0], ["Sc", "4i", 0, 0.3716, 0], ["Sc", "8p", 0.2444, 0.171, 0], ["Cu", "8q", 0.1495, 0.3999, 0.5], ["In", "2c", 0.5, 0, 0.5], ["In", "8q", 0.108, 0.2615, 0.5], ["In", "8q", 0.1456, 0.0733, 0.5]], "relaxed_in": "r²SCAN", "before_relaxation": {"source": "a calculated one from the Alexandria database", "space_group": "Cmmm", "cell": {"a": 13.877, "b": 20.826, "c": 3.465}, "sites": [["Sc", "2a", 0, 0, 0], ["Sc", "4g", 0.3078, 0, 0], ["Sc", "4i", 0, 0.1592, 0], ["Sc", "4i", 0, 0.3714, 0], ["Sc", "8p", 0.2439, 0.1713, 0], ["Cu", "8q", 0.1497, 0.4001, 0.5], ["In", "2c", 0.5, 0, 0.5], ["In", "8q", 0.1082, 0.2611, 0.5], ["In", "8q", 0.1444, 0.0736, 0.5]]}}, "values": {"formation_energy_eV_per_atom": -0.495, "energy_above_hull_meV_per_atom": 6, "cohesive_energy_eV_per_atom": 3.89, "band_gap_eV": 0.0, "states_at_fermi_level_per_eV_per_atom": 0.55, "unenhanced_sommerfeld_coefficient_mJ_per_K2_per_mol_of_atoms": 1.29, "density_g_per_cm3": 6.02, "volume_Å3_per_atom": 20.48, "magnetic_order": "antiferromagnetic", "kind_of_order_is_decided_in_this_method": false, "net_moment_μB_per_formula_unit": 0.0, "dimensions_of_bonding": 3, "is_polar": false, "nearest_neighbours_Å": {"Sc–Cu": 2.7, "Cu–In": 2.87, "Sc–In": 2.98}, "neighbours": {"Sc1": "8 In at 3.05 Å and 4 Sc (2 at 3.26 and 2 at 3.47 Å) [cuboctahedron]", "Sc2 and Sc4": "4 Cu at 2.75 Å, 6 In at 3.15 to 3.22 Å and 6 Sc at 3.47 to 3.73 Å", "Sc3": "8 In (4 at 3.12 and 4 at 3.18 Å) and 5 Sc (1 at 3.26, 2 at 3.37 and 2 at 3.47 Å)", "Sc5": "2 Cu at 2.70 Å (80° apart), 6 In (2 at 2.98, 2 at 3.01 and 2 at 3.16 Å) and 6 Sc at 3.25 to 3.63 Å", "Cu": "6 Sc (2 at 2.70 and 4 at 2.75 Å) and 3 In (1 at 2.87 and 2 at 2.91 Å)", "In1": "4 Cu at 2.91 Å, 8 Sc (4 at 3.15 and 4 at 3.16 Å) and 2 In at 3.47 Å", "In2 and In3": "1 Cu at 2.87 to 2.91 Å, 3 In (1 at 2.97 to 3.02 and 2 at 3.47 Å) and 8 Sc at 2.98 to 3.22 Å"}, "shortest_distances_of_other_pairs_Å": {"Cu–Cu": 3.47}, "lowest_mixture_of_other_formulas": [{"formula": "Sc5Cu2In4", "space_group": "Pnma", "share_of_atoms": 0.917, "formation_energy_eV_per_atom": -0.496, "structure_is_from": "OQMD"}, {"formula": "ScIn", "space_group": "P4/mmm", "share_of_atoms": 0.083, "formation_energy_eV_per_atom": -0.556, "structure_is_from": "the Materials Project"}], "energy_above_that_mixture_meV_per_atom": 6}, "notes_on_the_results": {"notes": ["The relaxed crystal is itself among the listed phases, one from Alexandria.", "The magnetic order is undecided, since the lowest states are too close to rank with confidence. DFT often gives a metal weak moments that the real one lacks, so this one's may not be real."]}, "run_times": {"relaxation_and_ground_state": ["The learned potential PET-MAD, first guess at the structure, which DFT may not use (24 atoms): 10 s on 4 vCPUs (AMD EPYC).", "r²SCAN single point, 2 runs (24 atoms): 40 s (64 k-points, light settings) and 2.0 min (20 k-points, spin-polarised) on 4 vCPUs (Intel Xeon).", "r²SCAN single point, 19 runs (spin-polarised): from 34 s (24 atoms, 80 k-points, light settings) to 4.8 min (96 atoms, 16 k-points, light settings) on 16 vCPUs, summing to 35 min.", "r²SCAN relaxation, 2 runs (spin-polarised): 1.7 min (24 atoms, 99 k-points, 4 steps) and 6.4 min (48 atoms, 54 k-points, 5 steps) on 16 vCPUs (Intel Xeon).", "r²SCAN single point with band energies (48 atoms, 96 k-points, bands at 72 k-points, spin-polarised): 5.3 min on 16 vCPUs (Intel Xeon).", "Together these used 13 vCPU-hours."]}}